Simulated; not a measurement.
{"formula": "BaSi2P2", "space_group": "P4_2mc", "property": "point defect", "of": {"defect": "C on P's site"}, "method": {"name": "HSE06 supercell at one k-point, with the atoms held where r²SCAN left them after a search in PBEsol, and corrected for its size", "program": "VASP 6.6.1, with our DFT code for the band gap and the permittivities, and pydefect 0.10.1 for the correction"}, "notes": ["Charges from +1 to −1 were calculated, in a supercell of 60 atoms whose images lie 10.6 Å apart. There, at one mean-value k-point, away from Γ, VASP relaxed nine defect structures with PBEsol, and then, with r²SCAN, the best at each charge that the defect held. A relaxation stops, often at its first step in the second functional, once it is predicted to gain under 4 meV more in the first or 8 meV in the second, and that gain is counted. One that runs out of steps may have up to 50 meV left. The size correction (after Kumagai and Oba) uses a static permittivity of 14.7 to 16.7 by axis.", "Only the nearest neighbours are listed, so longer bonds may be left out."], "structure": {"cell": {"a": 7.509, "c": 8.347}, "sites": [["Ba", "2a", 0, 0, 0], ["Ba", "2c", 0, 0.5, 0.0302], ["Si", "4e", 0.1671, 0.5, 0.6136], ["Si", "4e", 0.3347, 0.5, 0.3704], ["P", "8f", 0.2382, 0.257, 0.7578]], "relaxed_in": "r²SCAN", "starting_structure": "a guess, made by putting other elements into another crystal's structure, and relaxing or resizing it with learned potentials"}, "values": {"host_band_gap_eV": 1.34, "stable_charges": [0, -1], "transition_levels": [{"charges": "0/-1", "above_valence_band_eV": 0.19, "below_conduction_band_eV": 1.15}]}, "ground_state": {"method": "r²SCAN", "program": "our DFT code", "energy_above_hull_meV_per_atom": 0, "magnetic_order": "none"}, "notes_on_the_results": {"notes": ["VASP then ran HSE06 on four of the defect's structures and on the perfect cell, with the atoms held. Those are the states that were stable in r²SCAN or might become so, and the hybrid hasn't tested any other charge. The valence-band top is the perfect cell's highest level, moved by r²SCAN's step from its k-point to the true top, and the gap of 1.3 eV is HSE06's by our DFT code.", "As the Fermi level rises through the gap, the defect's charge goes from 0 to −1. (0/−1) lies 0.19 eV above the valence-band top and 1.15 eV below the conduction-band bottom. No positive state was found to be stable in the gap (though the crossing (+1/0) lies only 0.46 eV inside the valence band).", "Counting from the valence-band top, the study from r²SCAN's energies, in the same gap, has (0/−1) at 0.21 eV.", "At a charge of −1, it has 2 Si at 1.83 Å, where P had 2 Si at 2.25 Å. At a charge of 0, with one unpaired electron and 58% of the atoms' spin on one C, it has 2 Si at 1.85 Å, where P had 2 Si at 2.25 Å, and lies 0.5 Å off the site.", "The remaining notes are on the crystal's structure and ground state.", "At its size, the gap in r²SCAN is typically 20 to 40% too narrow, by our tests, and can be under half the real one."], "on_the_method": {"known_error": "Only two deep acceptors' levels were checked, which were 0.06 and 0.13 eV deeper than measured."}}, "run_times": {"this_property": ["Our DFT code, r²SCAN single point (20 atoms, 3×3×3 k-mesh): 17 s on 4 vCPUs (Intel Xeon).", "Our DFT code, HSE06 single point with band energies (20 atoms, 32 k-points, bands at 2 k-points): 4.5 min on 16 vCPUs (Intel Xeon).", "Our DFT code, r²SCAN single point with band energies (20 atoms, 54 k-points, bands at 4 k-points): 25 s on 4 vCPUs (Intel Xeon).", "Our DFT code, r²SCAN DFPT Γ-point phonons, permittivity and Born charges with their ground state (20 atoms, 48 k-points, further k-points of its own for the field's response): 1.7 min on 16 vCPUs (AMD EPYC).", "pydefect, finite-size charge corrections, 38 runs: 2 to 3 s each on 4 vCPUs, summing to 1.7 min.", "Its runs, timed or not, include those on the perfect crystal, and the semilocal search for the defect's structures."]}}